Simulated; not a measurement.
{"title": "Si₃H₈(g) → SiH(SiH₃)₂* + H*, at the two atoms of one dimer (bare Si and bare Si) on otherwise Cl-covered Si(001)-2×1", "sort": "dissociative adsorption", "process": "epitaxy on Si from the vapour, or its doping, pretreatment or contamination", "equation": "Si₃H₈(g) → SiH(SiH₃)₂* + H*", "surface": "Cl-covered Si(001)-2×1: rows of dimers, eight to a cell. Each dangling bond bears Cl, except at the reacting site. The site is the two atoms of one dimer (Si and Si), which are bare. What it costs to uncover a site isn't counted. In the equation, * marks a group on the surface.", "molecules": ["trisilane"], "series": [{"series": "dissociative adsorption, as the cover of the other sites changes (reaction: Si₃H₈(g) → SiH(SiH₃)₂* + H*; crystal: Si; face: (001)-2×1; at the two atoms of one dimer (bare Si and bare Si))", "what_changes": "the cover of the other sites", "here": "Cl"}, {"series": "dissociative adsorption, as the reaction changes (crystal: Si; face: (001)-2×1; cover of the other sites: Cl; at the two atoms of one dimer (bare Si and bare Si))", "what_changes": "the reaction", "here": "Si₃H₈(g) → SiH(SiH₃)₂* + H*"}, {"series": "dissociative adsorption, as the crystal changes (reaction: Si₃H₈(g) → SiH(SiH₃)₂* + H*; face: (001)-2×1; cover of the other sites: Cl; site: the two atoms of one dimer)", "what_changes": "the crystal", "here": "Si, at the two atoms of one dimer (bare Si and bare Si)"}], "method": {"slab": "The slab has 7 atomic layers, and was built at the bulk's r²SCAN+rVV10 lattice constants. Its lowest two layers are held, as is the underside's ending of H. The top's reconstruction and cover were chosen, and weren't tested against others. For this record DFT relaxed all but the 64 held atoms of the slab's 158 (Si₁₁₂H₃₂Cl₁₄), in a periodic cell of 15.37 by 15.37 Å at 90° (2.36 nm²) that is 27.5 Å high. Any DFT that went into making the slab beforehand, as for its lattice constants, was done in our DFT code, another plane-wave PAW code.", "dft": "Plane-wave PAW DFT in VASP 6.6.1, with a cutoff of 500 eV, the single k-point (0.25, 0.25), Gaussian smearing of 0.02 eV and a dipole correction. Each gas is one molecule in a box, at the same cutoff. The PAW datasets are VASP's Cl_h, H_GW and Si, whose projectors are applied in real space on slabs. Structures were converged on r²SCAN+rVV10's own forces, to 0.03 eV/Å unless a doubt says otherwise, by our optimiser, in which a learned potential only chooses the next point. Each energy is then a single point from a fresh start, with its total moment held at a whole number. Where a closed shell on a slab had orbitals that polarise easily, or a narrow gap, a start with opposed moments was tried too, and a triplet if that won, if the gap was narrow or, in r²SCAN+rVV10, if one atom had filled and empty levels close together. A molecule with a small gap was tried at other total moments. Other methods began from r²SCAN+rVV10's moments, and on a slab kept an open shell's total. The lowest state is given, and that search can miss a lower one. The values in HSE06-D3(BJ), rev-vdW-DF2 and RPBE are such single points on r²SCAN+rVV10's structures, and not those methods' own minima or saddles. RPBE has no dispersion term, so can put a state that dispersion binds, as it does a large adsorbed molecule, far too high. Short launches in RPBE start each run, seed its spins, and print the charges of r²SCAN+rVV10's orbitals, which they then hold still. Their energies and forces, of which VASP can warn, aren't used.", "search": "Paths were searched with the potential PET-MAD (PET-MAD-S 1.6, learned from r²SCAN without spin), with D3(BJ) added. From 2 choices of reacting atoms it relaxed 108 poses with the bonds half made, tried to climb from 16 of them to saddles, and drove the bonds from 10 other starts, and found 7 paths, repeats included. 3 of the lowest paths were then tried in DFT. The record gives one that runs downhill from the gas if there is one, and otherwise the lowest, preferring those without side reactions. Each saddle has a negative curvature in DFT, and was followed down on both sides. A lower path, or another reaction altogether, may exist. Any barrier between the gas and the path's start wasn't searched for in DFT.", "clusters": "A value “on a cluster” is the slab's in HSE06-D3(BJ), plus the named method's less HSE06-D3(BJ)'s on H20Si12, which is cut from each structure around the reacting atoms, with H on its 12 cut bonds. A gas is its own cluster. Those runs are PySCF's, all-electron and scalar-relativistic (X2C), with density fitting and no counterpoise correction. The functionals are in x2c-TZVPPall with added diffuse functions, and the VV10 and rVV10 terms are evaluated on densities that were converged without them. Whatever the cluster leaves out, such as most of a molecule's binding by dispersion, stays the hybrid's. As a test of the cut, the change from r²SCAN+rVV10 to HSE06-D3(BJ) in the barrier differs by 0.01 eV between cluster and slab, or 3% of that value. In six other cases, ωB97M-V's values on a cluster lay a mean 0.07 eV (6%) from its values on the whole slab in our DFT code, mostly binding more, and 0.19 eV (25%) for one adsorption.", "zero_point_terms": "They are harmonic, from the vibrations of 17 atoms at and around the reacting bonds, with all the others held. Each is for r²SCAN+rVV10's own states, and needn't suit a method whose value is between others. DFT's are from central differences of 0.03 Å, which soften the turning of an X–H, so that a free H₂'s or HF's reads up to about 200i cm⁻¹. "}, "known_errors": ["This sort of step missed our check against measurements. Against 3 measured activation energies of hydrides' and HCl's sticking on Si(001) and Ge(001), with zero-point terms added and the lowest of our mechanisms for each, r²SCAN+rVV10 was off by 0.33 eV on average (98% of their mean size), and too low in each. On the same structures the error was 0.26 eV (77%) in HSE06-D3(BJ), 0.21 eV (62%) in rev-vdW-DF2, 0.19 eV (57%) in RPBE. An apparent activation energy of sticking is only a rough measure of the saddle's energy from the gas. These checks, and any counts of repeated searches, are from calculations in our DFT code, another code. On our DFT code's structures for 81 cases, VASP's barriers and energies differed from that code's by a mean 0.016 eV in r²SCAN+rVV10 (1.4% of their mean size), by 0.009 eV or less in HSE06-D3(BJ) and RPBE (under 1%), and by 0.031 eV in rev-vdW-DF2 (3%). In the 38 quickest of 64 cases that were repeated whole, r²SCAN+rVV10's values differed by a median 0.013 eV (1%). But three of those searches ended with another path or site, and had values up to fourfold, or 1.5 eV, apart.", "In 94 random steps of this kind, a second search with two to four times the tries found a path more than 0.1 eV lower, or one with no barrier, in 6, where barriers averaged 1.0 eV. Six slower ones hadn't ended, and neither search can find a mechanism that wasn't among its routes.", "In our DFT code, a finer k-mesh moved barriers and reaction energies by under 0.01 eV on average (under 1%), and by 0.17 eV at most.", "Energies are electronic ones, extrapolated to no smearing, with no zero-point, thermal or entropy terms and no spin–orbit coupling. They hold for this slab and coverage, and the slab's size wasn't varied for this case."], "reacting_bonds": {"site_and_mechanism": "SiH(SiH₃)₂ goes to a surface Si atom and H to the other", "bonds_to_form": ["Si159–Si11", "H168–Si12"], "bonds_to_break": ["Si159–H168"]}, "outcome": "One saddle was found on the path.", "values": [{"quantity": "barrier", "definition": "The energy of the saddle less that of the adsorbed complex. The path itself starts 0.03 eV above the latter, and no barrier between those two was calculated.", "eV": {"r²SCAN+rVV10": 0.23, "HSE06-D3(BJ)": 0.27, "rev-vdW-DF2": 0.25, "RPBE": 0.18, "ωB97M-V on a cluster": 0.39}, "agreement": "The slab's 3 methods with dispersion span 0.04 eV, or 17% of r²SCAN+rVV10's value.", "zero_point_term_to_add_eV": {"r²SCAN+rVV10": -0.04}}, {"quantity": "saddle's energy from the gas", "definition": "The energy of the saddle less that of the reactants apart. It's negative where the saddle lies below the gas's level.", "eV": {"r²SCAN+rVV10": -0.53, "HSE06-D3(BJ)": -0.74, "rev-vdW-DF2": -0.55, "RPBE": 0.44, "ωB97M-V on a cluster": -0.52}, "agreement": "The slab's 3 methods with dispersion agree on the sign, and span 0.21 eV, or 40% of r²SCAN+rVV10's value. RPBE, without dispersion, has the opposite sign to r²SCAN+rVV10.", "zero_point_term_to_add_eV": {"r²SCAN+rVV10": 0.0}}, {"quantity": "reverse barrier", "definition": "The energy of the saddle less that of the path's end.", "eV": {"r²SCAN+rVV10": 2.06, "HSE06-D3(BJ)": 2.01, "rev-vdW-DF2": 1.85, "RPBE": 1.69, "ωB97M-V on a cluster": 2.13}, "agreement": "The slab's 3 methods with dispersion span 0.21 eV, or 10% of r²SCAN+rVV10's value.", "zero_point_term_to_add_eV": {"r²SCAN+rVV10": -0.07}}, {"quantity": "largest rise", "definition": "Each method's own largest rise from one state to a later one, between the reactants and the products, among the states that it calculated. In r²SCAN+rVV10 it's from the adsorbed complex to the saddle.", "eV": {"r²SCAN+rVV10": 0.23, "HSE06-D3(BJ)": 0.27, "rev-vdW-DF2": 0.25, "RPBE": 0.44, "ωB97M-V on a cluster": 0.39}, "agreement": "The slab's 3 methods with dispersion span 0.04 eV, or 17% of r²SCAN+rVV10's value.", "zero_point_term_to_add_eV": {"r²SCAN+rVV10": -0.04}}, {"quantity": "adsorption energy", "definition": "The energy of the adsorbed complex less that of the reactants apart. It's negative where the gas binds, before it reacts. Only places near the reacting sites were searched.", "eV": {"r²SCAN+rVV10": -0.76, "HSE06-D3(BJ)": -1.01, "rev-vdW-DF2": -0.79, "RPBE": 0.27, "ωB97M-V on a cluster": -0.91}, "agreement": "The slab's 3 methods with dispersion agree on the sign, and span 0.25 eV, or 33% of r²SCAN+rVV10's value. RPBE, without dispersion, has the opposite sign to r²SCAN+rVV10.", "zero_point_term_to_add_eV": {"r²SCAN+rVV10": 0.04}}, {"quantity": "reaction energy", "definition": "The energy of the path's end less that of the reactants apart. It's negative where the step releases energy. The product is the minimum in which this path ends, and may not be the lowest.", "eV": {"r²SCAN+rVV10": -2.59, "HSE06-D3(BJ)": -2.75, "rev-vdW-DF2": -2.4, "RPBE": -1.25, "ωB97M-V on a cluster": -2.66}, "agreement": "The slab's 3 methods with dispersion agree on the sign, and span 0.35 eV, or 14% of r²SCAN+rVV10's value. RPBE, without dispersion, has the same sign as r²SCAN+rVV10.", "zero_point_term_to_add_eV": {"r²SCAN+rVV10": 0.07}}], "rate_constants": {"about": "log₁₀ of rates in s⁻¹ over one saddle at one site, by harmonic transition-state theory. Each takes its method's energies, and r²SCAN+rVV10's quantum vibrations of the atoms that the zero-point terms cover, with those under 50 cm⁻¹ raised to that. The spread is that of the methods with dispersion. It isn't the whole error, since tunnelling, other paths, anharmonic motion and the other atoms' entropy are left out. None is given where a barrier is too low for the theory, or from a molecule that the method binds by under 3kT. They haven't been checked against measurements, and aren't rates of growth or etching.", "tables": [{"of": "From the gas over the saddle. It's for a free site and an ideal gas at 1 Torr, and holds while adsorbed molecules mostly desorb again. None is given where they would mostly fill the site.", "rates": [{"celsius": 400, "log10_per_second": {"r²SCAN+rVV10": 4.1, "HSE06-D3(BJ)": null, "rev-vdW-DF2": 4.2, "RPBE": -3.2, "ωB97M-V on a cluster": 4.0}}, {"celsius": 600, "log10_per_second": {"r²SCAN+rVV10": 3.3, "HSE06-D3(BJ)": 4.6, "rev-vdW-DF2": 3.5, "RPBE": -2.3, "ωB97M-V on a cluster": 3.3}, "spread_in_decades": 1.3}, {"celsius": 800, "log10_per_second": {"r²SCAN+rVV10": 2.9, "HSE06-D3(BJ)": 3.9, "rev-vdW-DF2": 3.0, "RPBE": -1.6, "ωB97M-V on a cluster": 2.9}, "spread_in_decades": 1.0}, {"celsius": 1000, "log10_per_second": {"r²SCAN+rVV10": 2.7, "HSE06-D3(BJ)": 3.5, "rev-vdW-DF2": 2.7, "RPBE": -1.2, "ωB97M-V on a cluster": 2.6}, "spread_in_decades": 0.9}]}, {"of": "From the adsorbed complex over the saddle. The molecule can desorb instead, so this doesn't rank gases by how readily they react.", "rates": [{"celsius": 400, "log10_per_second": {"r²SCAN+rVV10": 11.3, "HSE06-D3(BJ)": 11.0, "rev-vdW-DF2": 11.2, "RPBE": null, "ωB97M-V on a cluster": 10.1}, "spread_in_decades": 1.2}, {"celsius": 600, "log10_per_second": {"r²SCAN+rVV10": 11.6, "HSE06-D3(BJ)": 11.4, "rev-vdW-DF2": 11.6, "RPBE": null, "ωB97M-V on a cluster": 10.7}, "spread_in_decades": 0.9}, {"celsius": 800, "log10_per_second": {"r²SCAN+rVV10": 11.9, "HSE06-D3(BJ)": 11.7, "rev-vdW-DF2": 11.8, "RPBE": null, "ωB97M-V on a cluster": 11.1}, "spread_in_decades": 0.8}, {"celsius": 1000, "log10_per_second": {"r²SCAN+rVV10": 12.0, "HSE06-D3(BJ)": 11.9, "rev-vdW-DF2": 12.0, "RPBE": null, "ωB97M-V on a cluster": 11.4}, "spread_in_decades": 0.6}]}, {"of": "Backwards from the path's end over the saddle.", "rates": [{"celsius": 400, "log10_per_second": {"r²SCAN+rVV10": -1.7, "HSE06-D3(BJ)": -1.3, "rev-vdW-DF2": -0.1, "RPBE": 1.0, "ωB97M-V on a cluster": -2.3}, "spread_in_decades": 2.2}, {"celsius": 600, "log10_per_second": {"r²SCAN+rVV10": 1.8, "HSE06-D3(BJ)": 2.1, "rev-vdW-DF2": 3.0, "RPBE": 3.9, "ωB97M-V on a cluster": 1.3}, "spread_in_decades": 1.7}, {"celsius": 800, "log10_per_second": {"r²SCAN+rVV10": 4.0, "HSE06-D3(BJ)": 4.2, "rev-vdW-DF2": 5.0, "RPBE": 5.7, "ωB97M-V on a cluster": 3.6}, "spread_in_decades": 1.4}, {"celsius": 1000, "log10_per_second": {"r²SCAN+rVV10": 5.5, "HSE06-D3(BJ)": 5.7, "rev-vdW-DF2": 6.3, "RPBE": 6.9, "ωB97M-V on a cluster": 5.2}, "spread_in_decades": 1.1}]}]}, "notes": ["HSE06-D3(BJ)'s exact exchange is on VASP's coarser grid (PRECFOCK = Fast). "], "states": {"about": "All of these are r²SCAN+rVV10's, unless a key names another method. An atom's number is its place in the cell, and a bonded neighbour is any atom within about 1.3 times the sum of the covalent radii, which at a saddle can be a mere contact. Energies count from the surface before the step, with any arriving gas far away. An imaginary wavenumber is from DFT's curvature along a direction that the optimiser's model gave, so its size is roughly a lower limit. Stiff vibrations are the harmonic ones above 1300 cm⁻¹, of the atoms around the reacting bonds alone. A slab's gap and edges are those of the whole thin slab at its k-points, surface states and underside included, so they aren't the material's own. Those points omit Γ, so they can overstate even the slab's gap, and serve only to compare states. Where a molecule has no bound empty level, its LUMO is a state of its box. The dipole is the whole cell's, and is positive where its positive end is on top. Bader's charges are left out where their basins were doubtful, and on a slab with covalent bonds between like atoms, where their signs can mislead. Hirshfeld's are on another scale, and are usually several times smaller. ", "in_order": [{"state": "the surface before the step", "is": "a minimum", "bonded_neighbours_Å": {"Si11": "Si12 2.30, Si27 2.38, Si23 2.38", "Si12": "Si11 2.30, Si28 2.33, Si24 2.33"}, "hirshfeld_charges_e": {"Si11": -0.05, "Si12": 0.1}, "gap_eV": {"r²SCAN+rVV10": 1.16, "HSE06-D3(BJ)": 1.56}, "band_edges_from_the_vacuum_eV": {"r²SCAN+rVV10": {"highest_filled": -6.06, "lowest_empty": -4.9}, "HSE06-D3(BJ)": {"highest_filled": -6.31, "lowest_empty": -4.75}}, "dipole_e_Å": -1.1}, {"state": "the arriving gas", "is": "a molecule of Si₃H₈", "lengths_Å": {"Si159–H168": 1.49}, "stiff_vibrations_per_cm": [2190, 2198, 2204, 2209, 2217, 2219, 2221, 2222], "bonded_neighbours_Å": {"Si159": "H168 1.49, H169 1.49, Si164 2.33, Si160 2.33", "H168": "Si159 1.49"}, "hirshfeld_charges_e": {"Si159": 0.14, "H168": -0.07}, "homo_lumo_gap_eV": {"r²SCAN+rVV10": 6.36, "HSE06-D3(BJ)": 6.9}}, {"state": "the adsorbed complex", "is": "a minimum off the path, the lowest that was found with the gas whole, which may lie at another site", "energy_eV": -0.76, "lengths_Å": {"Si159–H168": 1.48, "H165–Si11": 1.71, "Si164–Si11": 2.91}, "stiff_vibrations_per_cm": [1694, 2173, 2196, 2198, 2232, 2249, 2255, 2269], "bonded_neighbours_Å": {"Si11": "H165 1.71, Si23 2.36, Si27 2.36, Si12 2.38, Si164 2.91", "Si159": "H168 1.48, H169 1.49, Si164 2.34, Si160 2.34", "Si164": "H167 1.47, H166 1.49, H165 1.59, Si159 2.34, Si11 2.91", "H165": "Si164 1.59, Si11 1.71", "H168": "Si159 1.48"}, "hirshfeld_charges_e": {"Si11": 0.1, "Si159": 0.14, "Si164": 0.26, "H165": -0.05, "H168": -0.07}, "gap_eV": {"r²SCAN+rVV10": 1.48, "HSE06-D3(BJ)": 1.87}, "dipole_e_Å": -0.67, "other_bonds_since_the_reactants": "Si11–Si164 and Si11–H165 formed"}, {"state": "the path's start", "is": "a minimum", "energy_eV": -0.73, "lengths_Å": {"Si159–Si11": 3.6, "H168–Si12": 1.76, "Si159–H168": 1.59}}, {"state": "the saddle", "is": "a saddle", "energy_eV": -0.53, "lengths_Å": {"Si159–Si11": 2.97, "H168–Si12": 1.6, "Si159–H168": 1.76}, "angles_deg": {"H168–Si159–Si11": 77, "Si159–H168–Si12": 118}, "stiff_vibrations_per_cm": [1605, 2179, 2200, 2219, 2231, 2236, 2239, 2257], "bonded_neighbours_Å": {"Si11": "Si23 2.38, Si27 2.38, Si12 2.39", "Si12": "H168 1.60, Si24 2.35, Si28 2.36, Si11 2.39, Si159 2.87", "Si159": "H169 1.48, H168 1.76, Si160 2.34, Si164 2.37, Si12 2.87", "H168": "Si12 1.60, Si159 1.76"}, "hirshfeld_charges_e": {"Si11": -0.06, "Si12": 0.07, "Si159": 0.17, "H168": -0.06}, "gap_eV": {"r²SCAN+rVV10": 1.36, "HSE06-D3(BJ)": 1.73}, "dipole_e_Å": -0.71}, {"state": "the path's end", "is": "a minimum", "energy_eV": -2.59, "lengths_Å": {"Si159–Si11": 2.36, "H168–Si12": 1.49, "Si159–H168": 4.02}, "stiff_vibrations_per_cm": [2179, 2183, 2189, 2201, 2218, 2229, 2258, 2275], "bonded_neighbours_Å": {"Si11": "Si159 2.36, Si23 2.37, Si27 2.38, Si12 2.42", "Si12": "H168 1.49, Si24 2.36, Si28 2.36, Si11 2.42", "Si159": "H169 1.49, Si160 2.34, Si164 2.34, Si11 2.36", "H168": "Si12 1.49"}, "hirshfeld_charges_e": {"Si11": 0.02, "Si12": 0.08, "Si159": 0.05, "H168": -0.06}, "gap_eV": {"r²SCAN+rVV10": 1.84, "HSE06-D3(BJ)": 2.29}, "dipole_e_Å": -0.98}]}, "structures": {"about": "Positions in Å of the reacting groups and the atoms that hold them, with the vacuum along +z. The slab is periodic in its plane, so two bonded atoms may be printed a cell apart. The minima and saddles are r²SCAN+rVV10's.", "the path's start": "Si11 8.17 7.67 15.27; Si12 10.50 7.67 14.80; Si23 7.79 5.85 13.78; Si24 11.41 5.76 13.76; Si27 7.80 9.52 13.80; Si28 11.42 9.61 13.80; Si159 10.73 8.11 17.76; Si160 9.38 6.62 18.97; H161 10.01 5.29 19.09; H162 9.38 7.29 20.30; H163 8.00 6.55 18.44; Si164 12.64 8.69 19.00; H165 12.07 9.34 20.20; H166 13.36 7.46 19.39; H167 13.53 9.63 18.28; H168 11.27 7.52 16.38; H169 9.97 9.31 17.35", "the saddle": "Si11 8.27 7.67 15.20; Si12 10.62 7.68 14.80; Si23 7.79 5.83 13.78; Si24 11.42 5.74 13.73; Si27 7.80 9.53 13.81; Si28 11.43 9.63 13.76; Si159 10.00 8.04 17.58; Si160 8.52 6.78 18.89; H161 9.08 5.42 19.06; H162 8.58 7.48 20.20; H163 7.14 6.76 18.36; Si164 12.02 8.07 18.82; H165 11.68 8.46 20.21; H166 12.62 6.72 18.81; H167 12.98 9.05 18.24; H168 11.14 7.62 16.31; H169 9.61 9.44 17.30", "the path's end": "Si11 8.38 7.66 15.10; Si12 10.81 7.67 15.02; Si23 7.79 5.78 13.79; Si24 11.42 5.78 13.76; Si27 7.81 9.58 13.82; Si28 11.43 9.59 13.78; Si159 7.50 8.00 17.27; Si160 6.60 6.39 18.70; H161 7.70 5.61 19.33; H162 5.96 7.22 19.75; H163 5.59 5.48 18.12; Si164 9.21 8.88 18.61; H165 8.62 9.72 19.68; H166 9.92 7.73 19.22; H167 10.18 9.67 17.83; H168 11.40 7.66 16.39; H169 6.45 9.03 17.04"}, "run_times": ["relaxations with the learned potential PET-MAD and D3(BJ) (158 atoms): 81 s on 8 vCPUs (AMD EPYC).", "search for the step's paths with the learned potential PET-MAD and D3(BJ) (169 atoms): 4,880 s on 16 vCPUs (AMD EPYC).", "single points of a molecule or a capped cluster in HSE06-D3(BJ), ωB97M-V, r²SCAN+rVV10, in a triple-zeta basis, in PySCF, 2 runs (11 to 21 atoms): 36 to 284 s each on 8 vCPUs (Intel Xeon).", "single points of a molecule or a capped cluster in HSE06-D3(BJ), ωB97M-V, r²SCAN+rVV10, in a triple-zeta basis, in PySCF, 3 runs (32 atoms): 429 to 453 s each on 16 vCPUs (AMD EPYC, Intel Xeon)."]}